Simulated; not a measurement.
{"formula": "Cu3AsS4", "space_group": "Pmn2_1", "property": "point defect", "of": {"defect": "Cu vacancy", "site": ["Cu", "2a", 0, 0.1595, 0]}, "method": {"name": "HSE06 supercell at one k-point, with the atoms held where r²SCAN left them after a search in PBEsol, and corrected for its size", "program": "VASP 6.6.1, with our DFT code for the band gap and the permittivities, our DFT code for the step to the valence-band top, and pydefect 0.10.1 for the correction", "known_error": "This sort of defect wasn't checked systematically, but donors' levels deeper than 0.1 eV were 0.3 eV from measured ones on average, and anion vacancies' 0.5 eV. Any check of this hybrid's levels against measurement, here or in the notes, used r²SCAN's step from the supercell's highest filled level to the valence-band top. None was repeated with the hybrid's own step, which is used here. That step is calculated in our DFT code, and is taken to be the same in VASP."}, "notes": ["The remaining notes are on the crystal's structure and ground state.", "r²SCAN puts Cu's and Ag's filled d levels too high, so such a compound's gap is typically 0.6 to 1.1 eV too narrow, and can close."], "caution": "Some of these results are doubtful; see the notes after them.", "values": {"host_band_gap_eV": 0.94, "stable_charges": [0, -1], "further_charges_may_be_stable": true, "transition_levels": [{"charges": "0/-1", "above_valence_band_eV": null, "below_conduction_band_eV": null}]}, "structure": {"cell": {"a": 7.373, "b": 6.407, "c": 6.127}, "sites": [["Cu", "2a", 0, 0.1595, 0], ["Cu", "4b", 0.2494, 0.3285, 0.5047], ["As", "2a", 0, 0.83, 0.498], ["S", "2a", 0, 0.1575, 0.3719], ["S", "2a", 0, 0.8268, 0.8646], ["S", "4b", 0.2489, 0.6626, 0.3747]], "relaxed_in": "r²SCAN", "starting_structure": "a measured one from the Crystallography Open Database"}, "ground_state": {"method": "r²SCAN", "program": "our DFT code", "energy_above_hull_meV_per_atom": 24, "magnetic_order": "none"}, "notes_on_the_results": {"notes": ["Charges from +1 to −1 were calculated, in a supercell of 64 atoms whose images lie 11.5 Å apart. There, at one mean-value k-point, away from Γ, VASP relaxed seven defect structures with PBEsol, and then, with r²SCAN, the best at each charge that the defect held. A relaxation stops, often at its first step in the second functional, once it is predicted to gain under 4 meV more in the first or 8 meV in the second, and that gain is counted. One that runs out of steps may have up to 50 meV left. The size correction (after Kumagai and Oba) uses a static permittivity of 13.2 to 14.4 by axis, from our DFT code's perturbation theory with r²SCAN. That functional gives this crystal a direct gap of only 0.16 eV, so the permittivity is a rough one, from a coarse k-mesh that avoids the points of high symmetry. Of two sites it is on the one that is lowest at a charge of −1, by 0.07 eV in PBEsol. Its other charges were started only there, and on another site its levels may differ.", "VASP then ran HSE06 on two of the defect's structures and on the perfect cell, with the atoms held. Those are the states that were stable in r²SCAN or might become so, and the hybrid hasn't tested any other charge. The valence-band top is the perfect cell's highest level, moved by HSE06's own step from its k-point to the true top, and the gap of 0.9 eV is HSE06's by our DFT code. The step from the perfect cell's highest filled level to the valence-band top is 0.22 eV, by two HSE06 runs in our DFT code on r²SCAN's structures: the perfect supercell at its one k-point, and the crystal's own cell on a k-mesh. Having only one k-point shifts that level, usually downwards through the exact exchange, and counting the step from it cancels that error.", "As the Fermi level rises through the gap, the defect's charge goes from 0 to −1. (0/−1) isn't settled: at a charge of 0, not every starting structure settled in the search for a distortion that traps its hole. It isn't known whether the defect can turn positive.", "Counting from the valence-band top, the study from r²SCAN's energies, in the same gap, has (0/−1) not settled.", "At a charge of −1, its 4 nearest S (at first 2.28 to 2.31 Å away) move about 0.05 Å inwards.", "In HSE06 some of the charge is in a band at a charge of 0, so that state is left out.", "These further numbers aren't settled. A state at a charge of 0 isn't counted, since some of the charge is in a band. If it is counted, then by HSE06's own states, at 0 and −1, (0/−1) lies 0.02 eV inside the valence band. The energy of so spread a hole depends on the cell. At its one k-point, the perfect crystal's highest filled level lies 0.22 eV below the valence-band top, and the hole gains up to 0.11 eV by exchange with itself.", "Another form of this crystal is 2 meV per atom lower, so this one may be unstable to a distortion that this supercell can't hold."]}, "run_times": {"this_property": ["Our DFT code, r²SCAN single point (16 atoms, 36 k-points): 14 s on 4 vCPUs (AMD EPYC).", "Our DFT code, HSE06 single point with band energies, 2 runs (16 atoms, 54 k-points): 2.5 min (bands at 2 k-points) and 2.8 min (bands at 4 k-points) on 16 vCPUs (AMD EPYC).", "Our DFT code, HSE06 single point (16 atoms, 54 k-points): 87 s on 16 vCPUs (AMD EPYC).", "Our DFT code, r²SCAN single point with band energies (16 atoms, 64 k-points, bands at 4 k-points): 14 s on 4 vCPUs (AMD EPYC).", "Our DFT code, r²SCAN DFPT permittivity and Born charges with their ground state (16 atoms, 36 k-points): 4.2 min on 16 vCPUs (AMD EPYC).", "Our DFT code, r²SCAN DFPT Γ-point phonons with their ground state (16 atoms, 36 k-points): 45 min on 16 vCPUs (AMD EPYC).", "pydefect, finite-size charge corrections, 7 runs: 1 to 3 s each on 4 vCPUs (AMD EPYC), summing to 16 s.", "Our DFT code, HSE06 single point of the perfect supercell for the step to the valence-band top (64 atoms, 1 k-point): 32 s on 16 vCPUs (Intel Xeon).", "Our DFT code, HSE06 single point with band edges for the step to the valence-band top (16 atoms, 64 k-points): 49 s on 16 vCPUs (Intel Xeon).", "Its runs, timed or not, include those on the perfect crystal, and the semilocal search for the defect's structures."]}}